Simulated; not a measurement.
{"formula": "Cs3Sm2TmSe6", "space_group": "C2/m", "property": "band gap", "method": {"name": "HSE06, without phonons or spin–orbit coupling", "program": "our DFT code", "known_error": "In our tests on six semiconductors with 4f electrons in the core, HSE06's gap was narrower than the measured one, mostly an edge of absorption, by 0.35 eV on average and by up to 0.6."}, "notes": ["HSE06's band edges were sought on its k-mesh, at points where the ground state's bands lie at or near their edges, and where its own levels pointed to a narrower gap. So a place that symmetry doesn't fix is usually taken from those bands, and is only rough.", "Real 4f levels can lie within the gap, and absorb light below it.", "Coordinates of k are in the reciprocal axes of the conventional cell.", "The remaining notes are on the crystal's structure and ground state.", "Sm and Tm are calculated as trivalent, with their 4f electrons held in the core, so those moments and levels are left out. Their PAW files are pslibrary's, regenerated with an added f projector that was set by agreement with VASP.", "Sm's empty 4f level may really lie below the conduction band, and narrow the gap. Tm's empty 4f level may really lie below the conduction band, and narrow the gap."], "values": {"band_gap_eV": 2.56, "gap_type": "indirect", "valence_top_at": "Γ", "conduction_bottom_at": "zone-boundary point k = (0, 1, 0)", "least_direct_gap_eV": 3.0, "least_direct_gap_at": "near k = (0.5, 0.39, −0.5)"}, "structure": {"cell": {"a": 7.35, "b": 12.73, "c": 8.674, "beta": 106.41}, "sites": [["Cs", "2a", 0, 0, 0], ["Cs", "4g", 0, 0.331, 0], ["Sm", "4h", 0, 0.1665, 0.5], ["Tm", "2d", 0, 0.5, 0.5], ["Se", "4i", 0.2381, 0, 0.6888], ["Se", "8j", 0.225, 0.3375, 0.6877]], "relaxed_in": "r²SCAN+rVV10", "starting_structure": "a calculated one from the Alexandria database"}, "ground_state": {"method": "r²SCAN+rVV10", "program": "our DFT code", "energy_above_hull_meV_per_atom": 3, "band_gap_eV": 2.08, "magnetic_order_without_4f_moments": "none"}, "run_times": {"this_property": ["Our DFT code, HSE06 single point with band energies (12 atoms, 3×3×3 k-mesh, bands at 6 k-points): 2.2 min on 16 vCPUs (AMD EPYC)."]}}